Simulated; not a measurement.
{"formula": "Li3TcH6", "space_group": "Pnnm", "property": "plasma frequency and Fermi velocity", "method": {"name": "r²SCAN", "program": "The DFT code and BoltzTraP2 26.3.1", "known_error": "In our tests on 28 metals, its plasma frequencies missed the measured ones by 13% in the median and were mostly too high, most of all in the magnets Fe and FeSn, at 1.7 and 2.6 times the measured."}, "notes": ["BoltzTraP2 interpolated the bands from 4304 irreducible k-points. The sums over the Fermi surface are at 300 K, without spin–orbit coupling. The plasma frequency is Drude's, unscreened. All electrons are taken to have one mean free path λ, which isn't calculated. Correlations that make electrons heavier are left out."], "caution": "Some of these results are doubtful; see the notes after them.", "structure": {"cell": {"a": 5.358, "b": 8.652, "c": 3.122}, "sites": [["Li", "2a", 0, 0, 0], ["Li", "4g", 0.3478, 0.2367, 0], ["Tc", "2c", 0, 0.5, 0], ["H", "4g", 0.0254, 0.2958, 0], ["H", "4g", 0.3073, 0.5765, 0], ["H", "4g", 0.356, 0.9337, 0]], "relaxed_in": "r²SCAN", "starting_structure": "a calculated one from the Alexandria database"}, "values": {"plasma_frequency_eV": 1.27, "rms_fermi_velocity_1e5_m_per_s": 1.82, "resistivity_times_mean_free_path_1e-16_ohm_m2": 79.3, "lowest_plasma_frequency_eV": 0.59, "highest_plasma_frequency_eV": 2.0, "resistivity_times_mean_free_path_along_best_axis_1e-16_ohm_m2": 31.0, "resistivity_times_mean_free_path_along_worst_axis_1e-16_ohm_m2": 410}, "ground_state": {"method": "r²SCAN", "program": "dft", "energy_above_hull_meV_per_atom": 39, "magnetic_order": "none"}, "notes_on_the_results": {"notes": ["The plasma frequency is 2.00 eV along c, 0.72 along b and 0.59 along a, with a root mean square of 1.27. On their own k-mesh, these sums have 0.13 states per eV and atom at the Fermi level.", "The resistivity times λ is 31.0 × 10⁻¹⁶ Ω m² along c, 322 along b and 410 along a, with a harmonic mean of 79.3.", "In this method it has few carriers, whose number rests on a slight overlap of the bands, so these figures are only rough.", "The remaining notes are on the crystal's structure and ground state.", "The ground state's bands, in r²SCAN, touch or overlap only slightly, and that functional can close a real gap."]}, "run_times": {"this_property": ["r²SCAN single point with band energies, 10 runs (20 atoms, 324 k-points): from 8 s (bands at 320 k-points) to 27 s (bands at 1,620 k-points) on 16 vCPUs, summing to 2.7 min.", "BoltzTraP2, band interpolation and Boltzmann transport, 4 runs (20 atoms, 6 bands): from 5 s (104 irreducible k-points) to 13 s (1,620 irreducible k-points) on 4 vCPUs (AMD EPYC), summing to 30 s.", "BoltzTraP2, band interpolation and Boltzmann transport (20 atoms, 6 bands, 4,304 irreducible k-points): 48 s on 32 vCPUs (AMD EPYC).", "Together these used 71 vCPU-minutes."]}}